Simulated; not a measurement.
{"series": "A free film of a compound in the phase polar orthorhombic (Pca2₁) with (101) faces, 8 layers of cations thick, at its crystal's own lattice, with 5 × (H2O taken up) on each face of the cell", "what_changes": "the compound", "about": "These values are gathered from the members' own records, and the series may have further members that aren't given here. A pair of members is compared in the methods that have both. The methods disagree on it if two put it in opposite orders, each by more than any stated margin, and it's otherwise too close to tell if one is within that margin. Signs are counted likewise. A percentage is null where the mean size is within the margin. Agreement between methods doesn't show that they're right.", "quantities": [{"quantity": "the film's energy over the compound's usual crystal, against free H2O at 0 K, in meV per cation", "methods_and_checks": ["Single points, in VASP unless another code is named, on r²SCAN+rVV10 structures that the learned potential PET-MAD searched, at 0 K with static nuclei. One-shot HSE06 is HSE06's energy and levels on r²SCAN+rVV10's orbitals, without self-consistency. r²SCAN+rVV10's adsorption energies of water, with no vibrations, against 10 heats measured on oxides' powders: 39% off on average (our mark is 25%), and 10 are too large in size; the changes between them are 59% off (mark 50%), and 26 of 33 go the right way. This missed our marks. r²SCAN+rVV10's adsorption energies of water and ammonia, with no vibrations, against 6 from thermal desorption off single faces of TiO2 and MgO: 24% off on average (our mark is 25%), and 5 are too large in size; the changes between them are 40% off (mark 50%), and 6 of 6 go the right way. This met our marks. r²SCAN+rVV10's surface energies with water, against 7 measured on powders: 62% off on average (our mark is 25%), and 0 are too large in size; the changes between them are 92% off (mark 50%), and 13 of 17 go the right way. This missed our marks. A search with twice the effort, from another seed, found a lower form, by over 0.02 J/m², in 3 of 34 films with an ending or moved ions that keep their phase. The largest gain was 0.09 J/m², or 8% of their mean surface energy. The records give the forms so found, but a film with no such start may have missed as much."], "members": [{"member": "HfO2", "note": "Its faces have over 11 μC/cm² of uncancelled charge. The first empty level of the film lies so near the vacuum's that it may be a state of the vacuum. The bare film that its change counts from is only metastable, 0.27 J/m² over one that has left the phase, in r²SCAN+rVV10. Some of its molecules are on no cation, and its levels depend on how those are turned, so they aren't compared.", "r²SCAN+rVV10": -136.4, "r²SCAN": -112.5, "PBEsol": -149.0, "LDA": -321.9, "one-shot HSE06": -49.3}, {"member": "ZrO2", "note": "A film that we count as having left this phase is 0.04 J/m² lower in r²SCAN+rVV10. Its faces have over 11 μC/cm² of uncancelled charge. The bare film that its change counts from is only metastable, 0.24 J/m² over one that has left the phase, in r²SCAN+rVV10. Some of its molecules are on no cation, and its levels depend on how those are turned, so they aren't compared.", "r²SCAN+rVV10": -158.7, "r²SCAN": -134.5, "PBEsol": -164.3, "LDA": -336.0, "one-shot HSE06": -70.1}, {"member": "Hf0.5Zr0.5O2", "note": "Its faces have over 11 μC/cm² of uncancelled charge. The bare film that its change counts from is only metastable, 0.21 J/m² over one that has left the phase, in r²SCAN+rVV10. Some of its molecules are on no cation, and its levels depend on how those are turned, so they aren't compared.", "r²SCAN+rVV10": -154.2, "r²SCAN": -129.9, "PBEsol": -163.0, "LDA": -335.6, "one-shot HSE06": -65.1}], "agreement": {"margin": 3.0, "all methods": {"on_each_member's_sign": {"agree": 3, "disagree": 0}, "on_each_pair's_order": {"agree": 2, "disagree": 0, "too_close_to_tell": 1}}, "r²SCAN against r²SCAN+rVV10": {"on_each_member's_sign": {"agree": 3, "disagree": 0}, "on_each_pair's_order": {"agree": 3, "disagree": 0}, "mean_difference": 24.1, "mean_absolute_difference_as_percent_of_the_mean_size": 16.1, "mean_absolute_difference_in_changes_between_members_as_percent_of_their_mean_size": 1.8}, "PBEsol against r²SCAN+rVV10": {"on_each_member's_sign": {"agree": 3, "disagree": 0}, "on_each_pair's_order": {"agree": 2, "disagree": 0, "too_close_to_tell": 1}, "mean_difference": -9.0, "mean_absolute_difference_as_percent_of_the_mean_size": 6.0, "mean_absolute_difference_in_changes_between_members_as_percent_of_their_mean_size": 31.4}, "LDA against r²SCAN+rVV10": {"on_each_member's_sign": {"agree": 3, "disagree": 0}, "on_each_pair's_order": {"agree": 2, "disagree": 0, "too_close_to_tell": 1}, "mean_difference": -181.0, "mean_absolute_difference_as_percent_of_the_mean_size": 121.1, "mean_absolute_difference_in_changes_between_members_as_percent_of_their_mean_size": 36.8}, "one-shot HSE06 against r²SCAN+rVV10": {"on_each_member's_sign": {"agree": 3, "disagree": 0}, "on_each_pair's_order": {"agree": 3, "disagree": 0}, "mean_difference": 88.3, "mean_absolute_difference_as_percent_of_the_mean_size": 58.9, "mean_absolute_difference_in_changes_between_members_as_percent_of_their_mean_size": 9.0}}}, {"quantity": "the energy of the change from the bare film, against free H2O at 0 K, in eV for each (H2O taken up)", "methods_and_checks": ["Single points, in VASP unless another code is named, on r²SCAN+rVV10 structures that the learned potential PET-MAD searched, at 0 K with static nuclei. One-shot HSE06 is HSE06's energy and levels on r²SCAN+rVV10's orbitals, without self-consistency. r²SCAN+rVV10's adsorption energies of water, with no vibrations, against 10 heats measured on oxides' powders: 39% off on average (our mark is 25%), and 10 are too large in size; the changes between them are 59% off (mark 50%), and 26 of 33 go the right way. This missed our marks. r²SCAN+rVV10's adsorption energies of water and ammonia, with no vibrations, against 6 from thermal desorption off single faces of TiO2 and MgO: 24% off on average (our mark is 25%), and 5 are too large in size; the changes between them are 40% off (mark 50%), and 6 of 6 go the right way. This met our marks. r²SCAN+rVV10's surface energies with water, against 7 measured on powders: 62% off on average (our mark is 25%), and 0 are too large in size; the changes between them are 92% off (mark 50%), and 13 of 17 go the right way. This missed our marks. A search with twice the effort, from another seed, found a lower form, by over 0.02 J/m², in 3 of 34 films with an ending or moved ions that keep their phase. The largest gain was 0.09 J/m², or 8% of their mean surface energy. The records give the forms so found, but a film with no such start may have missed as much."], "members": [{"member": "HfO2", "note": "Its faces have over 11 μC/cm² of uncancelled charge. The first empty level of the film lies so near the vacuum's that it may be a state of the vacuum. The bare film that its change counts from is only metastable, 0.27 J/m² over one that has left the phase, in r²SCAN+rVV10. Some of its molecules are on no cation, and its levels depend on how those are turned, so they aren't compared.", "r²SCAN+rVV10": -1.366, "r²SCAN": -1.232, "PBEsol": -1.229, "LDA": -1.595, "one-shot HSE06": -1.071}, {"member": "ZrO2", "note": "A film that we count as having left this phase is 0.04 J/m² lower in r²SCAN+rVV10. Its faces have over 11 μC/cm² of uncancelled charge. The bare film that its change counts from is only metastable, 0.24 J/m² over one that has left the phase, in r²SCAN+rVV10. Some of its molecules are on no cation, and its levels depend on how those are turned, so they aren't compared.", "r²SCAN+rVV10": -1.302, "r²SCAN": -1.175, "PBEsol": -1.172, "LDA": -1.538, "one-shot HSE06": -1.036}, {"member": "Hf0.5Zr0.5O2", "note": "Its faces have over 11 μC/cm² of uncancelled charge. The bare film that its change counts from is only metastable, 0.21 J/m² over one that has left the phase, in r²SCAN+rVV10. Some of its molecules are on no cation, and its levels depend on how those are turned, so they aren't compared.", "r²SCAN+rVV10": -1.323, "r²SCAN": -1.192, "PBEsol": -1.191, "LDA": -1.551, "one-shot HSE06": -1.038}], "agreement": {"margin": 0.03, "all methods": {"on_each_member's_sign": {"agree": 3, "disagree": 0}, "on_each_pair's_order": {"agree": 2, "disagree": 0, "too_close_to_tell": 1}}, "r²SCAN against r²SCAN+rVV10": {"on_each_member's_sign": {"agree": 3, "disagree": 0}, "on_each_pair's_order": {"agree": 2, "disagree": 0, "too_close_to_tell": 1}, "mean_difference": 0.131, "mean_absolute_difference_as_percent_of_the_mean_size": 9.8, "mean_absolute_difference_in_changes_between_members_as_percent_of_their_mean_size": 10.9}, "PBEsol against r²SCAN+rVV10": {"on_each_member's_sign": {"agree": 3, "disagree": 0}, "on_each_pair's_order": {"agree": 2, "disagree": 0, "too_close_to_tell": 1}, "mean_difference": 0.133, "mean_absolute_difference_as_percent_of_the_mean_size": 10.0, "mean_absolute_difference_in_changes_between_members_as_percent_of_their_mean_size": 10.9}, "LDA against r²SCAN+rVV10": {"on_each_member's_sign": {"agree": 3, "disagree": 0}, "on_each_pair's_order": {"agree": 2, "disagree": 0, "too_close_to_tell": 1}, "mean_difference": -0.231, "mean_absolute_difference_as_percent_of_the_mean_size": 17.4, "mean_absolute_difference_in_changes_between_members_as_percent_of_their_mean_size": 12.5}, "one-shot HSE06 against r²SCAN+rVV10": {"on_each_member's_sign": {"agree": 3, "disagree": 0}, "on_each_pair's_order": {"agree": 2, "disagree": 0, "too_close_to_tell": 1}, "mean_difference": 0.282, "mean_absolute_difference_as_percent_of_the_mean_size": 21.2, "mean_absolute_difference_in_changes_between_members_as_percent_of_their_mean_size": 45.3}}}, {"quantity": "the polar shift in the film's middle, as a percentage of the crystal's", "methods_and_checks": ["Single points, in VASP unless another code is named, on r²SCAN+rVV10 structures that the learned potential PET-MAD searched, at 0 K with static nuclei. One-shot HSE06 is HSE06's energy and levels on r²SCAN+rVV10's orbitals, without self-consistency. It hasn't been checked against measurements. A search with twice the effort, from another seed, found a lower form, by over 0.02 J/m², in 3 of 34 films with an ending or moved ions that keep their phase. The largest gain was 0.09 J/m², or 8% of their mean surface energy. The records give the forms so found, but a film with no such start may have missed as much. With hydrogen on the faces, the levels depend on which of several nearly tied arrangements is lowest. In 33 of our first 94 watered films with several forms, those within 0.1 eV of each other differed by over 0.5 eV in the vacuum's step, and by up to 1.9 eV, or 30% of an ionisation energy."], "members": [{"member": "HfO2", "note": "Its faces have over 11 μC/cm² of uncancelled charge. The first empty level of the film lies so near the vacuum's that it may be a state of the vacuum. The bare film that its change counts from is only metastable, 0.27 J/m² over one that has left the phase, in r²SCAN+rVV10. Some of its molecules are on no cation, and its levels depend on how those are turned, so they aren't compared.", "r²SCAN+rVV10": 56.0}, {"member": "ZrO2", "note": "A film that we count as having left this phase is 0.04 J/m² lower in r²SCAN+rVV10. Its faces have over 11 μC/cm² of uncancelled charge. The bare film that its change counts from is only metastable, 0.24 J/m² over one that has left the phase, in r²SCAN+rVV10. Some of its molecules are on no cation, and its levels depend on how those are turned, so they aren't compared.", "r²SCAN+rVV10": 44.0}, {"member": "Hf0.5Zr0.5O2", "note": "Its faces have over 11 μC/cm² of uncancelled charge. The bare film that its change counts from is only metastable, 0.21 J/m² over one that has left the phase, in r²SCAN+rVV10. Some of its molecules are on no cation, and its levels depend on how those are turned, so they aren't compared.", "r²SCAN+rVV10": 58.0}]}]}